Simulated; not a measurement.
{"formula": "Cu2Mg2(PO4)2(OH)2·5H2O", "space_group": "C2/c", "property": "band gap", "method": {"name": "HSE06, without phonons or spin–orbit coupling", "program": "dft", "known_error": "In our tests on nine magnetic oxides of copper, HSE06's gap was always wider than the measured one, by 1.4 eV on average."}, "notes": ["Excitations within a partly filled d shell can absorb light far below this gap.", "Coordinates of k are in the reciprocal axes of the conventional cell.", "The remaining notes are on the crystal's structure and ground state.", "r²SCAN+rVV10 can choose the wrong magnetic order, or give one to a crystal that really has none."], "structure": {"cell": {"a": 22.185, "b": 5.006, "c": 10.439, "beta": 100.1}, "sites": [["Cu", "8f", 0.246, 0.149, 0.3682], ["Mg", "8f", 0.1204, 0.1578, 0.466], ["H", "8f", 0.005, 0.2157, 0.0668], ["H", "8f", 0.0195, 0.4477, 0.3589], ["H", "8f", 0.0368, 0.1894, 0.7681], ["H", "8f", 0.0943, 0.0679, 0.1689], ["H", "8f", 0.1047, 0.3176, 0.0877], ["H", "8f", 0.2297, 0.1046, 0.07], ["P", "8f", 0.1552, 0.3238, 0.7734], ["O", "4e", 0, 0.6994, 0.25], ["O", "8f", 0.0328, 0.2882, 0.4113], ["O", "8f", 0.0865, 0.135, 0.0786], ["O", "8f", 0.1142, 0.1036, 0.813], ["O", "8f", 0.1359, 0.3943, 0.6293], ["O", "8f", 0.1579, 0.4307, 0.3588], ["O", "8f", 0.2135, 0.0543, 0.5224], ["O", "8f", 0.2231, 0.2045, 0.7855]], "relaxed_in": "r²SCAN+rVV10", "starting_structure": "a calculated one from the Materials Project"}, "values": {"band_gap_eV": 4.36, "gap_type": "direct", "valence_top_at": "zone-boundary point k = (0.5, 0.5, −0.5)", "conduction_bottom_at": "zone-boundary point k = (0.5, 0.5, −0.5)", "least_direct_gap_eV": 4.36, "sizes_of_the_largest_moments_within_atomic_spheres_μB": {"Cu": 0.76}}, "ground_state": {"method": "r²SCAN+rVV10", "program": "dft", "energy_above_hull_meV_per_atom": 1, "band_gap_eV": 1.72, "magnetic_order": "antiferromagnetic"}, "notes_on_the_results": {"notes": ["The remaining notes are on the crystal's structure and ground state.", "The crystal's relaxation began in space group Cc with 66 atoms in the primitive cell, and ended within 0.03 Å of the higher symmetry of space group C2/c."]}, "run_times": {"this_property": ["HSE06 single point with band energies (66 atoms, 15 k-points, bands at 6 k-points, spin-polarised): 2.2 min on 32 vCPUs (AMD EPYC)."]}}